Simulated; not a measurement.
{"formula": "PbS", "space_group": "Fm-3m", "property": "the elastic constants, and the bulk, shear and Young's moduli, in a hybrid", "method": {"name": "small strains in a hybrid, starting from the crystal as relaxed in r²SCANh", "program": "dft", "run_in": "r²SCANh", "as_run": ["The DFT code strained the relaxed crystal in r²SCANh. Its stresses are corrected for a coarse k-mesh by runs of r²SCAN."], "in_general": "The crystal is strained slightly along each independent direction, in the hybrid that relaxed it and its own magnetic order. Each cell's atoms are relaxed on a coarse k-mesh, and r²SCAN's change of stress on a fine one corrects for that, except in a magnetic or correlated insulator, or where a strain nearly closes r²SCAN's gap. The moduli are Hill's means at 0 K. The DFT code relaxes the crystal and each strained cell's atoms, and gives the stresses. Our own scripts combine them and fit the constants."}, "notes": ["The DFT code strained the relaxed crystal in r²SCANh. Its stresses are corrected for a coarse k-mesh by runs of r²SCAN."], "values": {"bulk_modulus_in_GPa": 60, "shear_modulus_in_GPa": 33, "Young's_modulus_in_GPa": 84}, "structure": {"cell": {"a": 5.964}, "sites": [["Pb", "4a", 0, 0, 0], ["S", "4b", 0.5, 0.5, 0.5]], "relaxed_in": "r²SCANh", "starting_structure": "a measured one from the Crystallography Open Database"}, "notes_on_the_results": {"notes": ["Elastic constants in GPa (atoms relaxed under strains of about 1%): C₁₁ = 142, C₁₂ = 18.4, C₄₄ = 21.2.", "A polycrystal, by Hill's mean: bulk modulus 59.6 GPa, shear modulus 33.1 GPa, Young's modulus 83.9 GPa, Poisson's ratio 0.27.", "Held at the hybrid's lattice and not its own, and with its atoms relaxed, r²SCAN gives a bulk modulus of 59.3 GPa and a shear modulus of 32.6 GPa."]}, "run_times": {"this_calculation": ["r²SCAN relaxation in a fixed cell for the elastic constants, 3 runs (2 atoms, 1,024 k-points, 1 step): 2 to 6 s each on 4 vCPUs (AMD EPYC), summing to 12 s.", "r²SCANh relaxation in a fixed cell for the elastic constants, 2 runs (2 atoms, 5×5×5 k-mesh, 1 step): 7 to 8 s each on 16 vCPUs (AMD EPYC).", "r²SCAN single point for the elastic constants, 4 runs (2 atoms): from 1 s (5×5×5 k-mesh) to 4 s (1,024 k-points) on 4 vCPUs (AMD EPYC), summing to 9 s.", "Together these used 5.4 vCPU-minutes."]}}